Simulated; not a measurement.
{"formula": "In2Te5", "space_group": "C2/c", "property": "surface energy and band edges", "of": {"face": "(0 0 1)", "termination": "Te, with Te at 0.39 Å and In at 1.02 Å beneath it as cut"}, "method": {"name": "r²SCAN+rVV10 on a slab, with HSE06 for the band edges that are marked so", "program": "dft", "known_error": "In our tests on ten faces, ionisation energies were on average 0.4 eV off in HSE06 and 0.8 in r²SCAN, and up to 1.1 and 1.7 too low (MgO), and seven faces' affinities 0.3 and 0.4 eV off on average, and up to 0.9 and 1.2; the surface energy is untested."}, "notes": ["Layers, chains or molecules can stay where the learned potential left them, with forces under the limit, so the outer atoms' moves are unsure.", "The cut breaks no bond between nearest neighbours.", "The slab is bare and stoichiometric. A learned potential (PET-OMat) chose its cut and starting positions, from which r²SCAN+rVV10 relaxed it, with its middle held. A reconstruction may have been missed.", "The values leave out spin–orbit coupling.", "The remaining notes are on the crystal's structure and ground state.", "Without spin–orbit coupling, a narrow gap in r²SCAN+rVV10 of a compound of Sb, Te, Hg or Tl can be too wide as well as too narrow."], "values": {"surface_energy_J_per_m2": 0.16, "cleavage_energy_meV_per_A2": 20.3, "ionisation_energy_eV": 5.1, "electron_affinity_eV": 4.09, "ionisation_energy_hse06_eV": 5.29, "electron_affinity_hse06_eV": 3.92, "gap_at_face_eV": 1.01, "tensile_surface_stress_averaged_over_directions_N_per_m": 0.0, "outer_atoms_move_out_from_slab_middle_A": {"Te": -0.03}}, "structure": {"cell": {"a": 16.639, "b": 4.333, "c": 41.329, "beta": 100}, "sites": [["In", "8f", 0.0068, 0.0285, 0.4441], ["In", "8f", 0.1357, 0.4711, 0.6112], ["In", "8f", 0.2028, 0.4279, 0.7789], ["Te", "4e", 0, 0.0924, 0.25], ["Te", "8f", 0.038, 0.0277, 0.1264], ["Te", "8f", 0.0572, 0.4605, 0.8012], ["Te", "8f", 0.0907, 0.4727, 0.5405], ["Te", "8f", 0.1708, 0.0057, 0.4691], ["Te", "8f", 0.1854, 0.4306, 0.7081], ["Te", "8f", 0.1856, 0.458, 0.9187], ["Te", "8f", 0.1984, 0.006, 0.3679]], "relaxed_in": "r²SCAN+rVV10", "starting_structure": "a measured one from the Crystallography Open Database", "slab": {"atoms": 84, "thickness_A": 81.4, "surface_cell": {"a": 4.33, "b": 8.6, "gamma": 104.6}}}, "ground_state": {"method": "r²SCAN+rVV10", "program": "dft", "energy_above_hull_meV_per_atom": 0, "magnetic_order": "none"}, "run_times": {"this_property": ["The learned potential PET-OMat, first guess at the structure, which DFT may not use (42 atoms): 15 s on 4 vCPUs (AMD EPYC).", "The learned potential PET-OMat, screening and relaxations of candidate slabs (at most 128 atoms, 13 faces): 10 min on 16 vCPUs (AMD EPYC).", "r²SCAN+rVV10 relaxation in a fixed cell, 2 runs (8 k-points, cell with vacuum): 55 s (42 atoms, 6 steps) and 82 s (84 atoms, 2 steps) on 16 vCPUs.", "r²SCAN+rVV10 single point, 4 runs: from 24 s (42 atoms, 6 k-points, cell with vacuum) to 82 s (84 atoms, 15 k-points, cell with vacuum) on 16 vCPUs, summing to 2.8 min.", "r²SCAN+rVV10 single point with band energies, 3 runs: from 19 s (42 atoms, 12 k-points, bands at 1 k-point) to 4.4 min (84 atoms, 15 k-points, bands at 35 k-points, cell with vacuum) on 16 vCPUs (AMD EPYC), summing to 5.1 min.", "HSE06 single point with band energies (42 atoms, 12 k-points, bands at 3 k-points): 1.9 min on 32 vCPUs (AMD EPYC).", "HSE06 single point (42 atoms, 6 k-points, cell with vacuum): 2.0 min on 16 vCPUs (AMD EPYC).", "Together these used 6.9 vCPU-hours."]}}